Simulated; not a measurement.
{"formula": "C8H14CaCl2N6O4", "space_group": "P-1", "property": "electric field gradients and quadrupole couplings", "method": {"name": "r²SCAN+rVV10", "program": "dft", "known_error": "In our tests on 74 crystals, 83 quadrupole couplings of various elements lay typically 10% from the measured ones, and within 25% four times in five, though small ones can be far off."}, "notes": ["The gradients are for atoms at rest. Vzz is the tensor's principal value of largest size. A coupling is the size of eQVzz/h, for the isotope's tabulated quadrupole moment Q (Stone, IAEA, INDC(NDS)-0833, 2021). A site's number counts its element's sites in the structure's order.", "Our tests had no ²H, and no ¹⁴N in a molecule. Where water or a CH₃, NH₃ or NH₄ group turns, a measured coupling is an average, and can be far smaller.", "The remaining notes are on the crystal's structure and ground state.", "In a crystal of molecules, the gap in r²SCAN+rVV10 was typically 35 to 45% narrower than by G₀W₀ in our tests."], "caution": "Some of these results are doubtful; see the notes after them.", "structure": {"cell": {"a": 9.283, "b": 9.521, "c": 9.548, "alpha": 85.53, "beta": 90.58, "gamma": 62.7}, "sites": [["Ca", "2i", 0.0144, 0.1867, 0.3856], ["C", "2i", 0.2918, 0.8886, 0.4958], ["C", "2i", 0.3317, 0.5048, 0.7703], ["C", "2i", 0.3735, 0.3061, 0.9556], ["C", "2i", 0.4031, 0.2072, 0.6003], ["C", "2i", 0.4151, 0.6342, 0.1158], ["C", "2i", 0.4338, 0.3049, 0.5083], ["C", "2i", 0.4646, 0.9431, 0.3545], ["C", "2i", 0.4684, 0.7279, 0.0286], ["O", "2i", 0.0119, 0.7019, 0.4003], ["O", "2i", -0.0113, 0.1135, 0.1595], ["O", "2i", 0.1534, 0.9329, 0.5444], ["O", "2i", 0.2374, 0.6039, 0.6749], ["N", "2i", 0.2737, 0.4237, 0.8589], ["N", "2i", 0.263, 0.6556, 0.1007], ["N", "2i", 0.3159, 0.9875, 0.4026], ["N", "2i", 0.4152, 0.7415, 0.5374], ["N", "2i", 0.4865, 0.4766, 0.7846], ["N", "2i", 0.4844, 0.0469, 0.2653], ["H", "2i", 0.0349, 0.2307, 0.6879], ["H", "2i", 0.0501, 0.9656, 0.8501], ["H", "2i", 0.0506, 0.5943, 0.3727], ["H", "2i", 0.0619, 0.1024, 0.0834], ["H", "2i", 0.1541, 0.4518, 0.8453], ["H", "2i", 0.1864, 0.731, 0.0221], ["H", "2i", 0.229, 0.5823, 0.1573], ["H", "2i", 0.2825, 0.2406, 0.6355], ["H", "2i", 0.318, 0.2443, 1.0151], ["H", "2i", 0.3427, 0.4216, 0.4669], ["H", "2i", 0.3879, 0.6693, 0.6054], ["H", "2i", 0.3891, 0.1564, 0.2434], ["H", "2i", 0.3847, 0.8225, 0.9541], ["H", "2i", 0.4072, 0.9846, 0.7787], ["Cl", "2i", 0.1234, 0.3911, 0.2471], ["Cl", "2i", 0.16, 0.1107, 0.881]], "relaxed_in": "r²SCAN+rVV10", "starting_structure": "a measured one from the Crystallography Open Database"}, "values": {"sites": {"Ca": {"Vzz_1e21_V_per_m2": 1.58, "asymmetry": 0.29, "isotope": "43Ca", "quadrupole_coupling_size_MHz": 1.56, "highest_NQR_line_MHz": 0.331}, "C1": {"Vzz_1e21_V_per_m2": 2.5, "asymmetry": 0.59}, "C2": {"Vzz_1e21_V_per_m2": 2.41, "asymmetry": 0.76}, "C3": {"Vzz_1e21_V_per_m2": -3.69, "asymmetry": 0.8}, "C4": {"Vzz_1e21_V_per_m2": -1.01, "asymmetry": 0.92}, "C5": {"Vzz_1e21_V_per_m2": 3.43, "asymmetry": 0.47}, "C6": {"Vzz_1e21_V_per_m2": -3.59, "asymmetry": 0.88}, "C7": {"Vzz_1e21_V_per_m2": 3.38, "asymmetry": 0.51}, "C8": {"Vzz_1e21_V_per_m2": 1.07, "asymmetry": 0.95}, "O1": {"Vzz_1e21_V_per_m2": -13.9, "asymmetry": 0.78, "isotope": "17O", "quadrupole_coupling_size_MHz": 8.58, "highest_NQR_line_MHz": 2.35}, "O2": {"Vzz_1e21_V_per_m2": -13.0, "asymmetry": 0.86, "isotope": "17O", "quadrupole_coupling_size_MHz": 8.07, "highest_NQR_line_MHz": 2.18}, "O3": {"Vzz_1e21_V_per_m2": 11.7, "asymmetry": 0.97, "isotope": "17O", "quadrupole_coupling_size_MHz": 7.26, "highest_NQR_line_MHz": 1.93}, "O4": {"Vzz_1e21_V_per_m2": 11.9, "asymmetry": 0.99, "isotope": "17O", "quadrupole_coupling_size_MHz": 7.36, "highest_NQR_line_MHz": 1.95}, "N1": {"Vzz_1e21_V_per_m2": -5.79, "asymmetry": 0.23, "isotope": "14N", "quadrupole_coupling_size_MHz": 2.86, "highest_NQR_line_MHz": 2.31}, "N2": {"Vzz_1e21_V_per_m2": -7.41, "asymmetry": 0.22, "isotope": "14N", "quadrupole_coupling_size_MHz": 3.66, "highest_NQR_line_MHz": 2.95}, "N3": {"Vzz_1e21_V_per_m2": -6.06, "asymmetry": 0.83, "isotope": "14N", "quadrupole_coupling_size_MHz": 2.99, "highest_NQR_line_MHz": 2.87}, "N4": {"Vzz_1e21_V_per_m2": -4.92, "asymmetry": 0.57, "isotope": "14N", "quadrupole_coupling_size_MHz": 2.43, "highest_NQR_line_MHz": 2.17}, "N5": {"Vzz_1e21_V_per_m2": -6.71, "asymmetry": 0.66, "isotope": "14N", "quadrupole_coupling_size_MHz": 3.32, "highest_NQR_line_MHz": 3.04}, "N6": {"Vzz_1e21_V_per_m2": -7.12, "asymmetry": 0.27, "isotope": "14N", "quadrupole_coupling_size_MHz": 3.52, "highest_NQR_line_MHz": 2.88}, "H1": {"Vzz_1e21_V_per_m2": 3.51, "asymmetry": 0.13, "isotope": "2H", "quadrupole_coupling_size_MHz": 0.243, "highest_NQR_line_MHz": 0.19}, "H2": {"Vzz_1e21_V_per_m2": 3.43, "asymmetry": 0.12, "isotope": "2H", "quadrupole_coupling_size_MHz": 0.237, "highest_NQR_line_MHz": 0.185}, "H3": {"Vzz_1e21_V_per_m2": 3.67, "asymmetry": 0.12, "isotope": "2H", "quadrupole_coupling_size_MHz": 0.254, "highest_NQR_line_MHz": 0.198}, "H4": {"Vzz_1e21_V_per_m2": 3.61, "asymmetry": 0.11, "isotope": "2H", "quadrupole_coupling_size_MHz": 0.25, "highest_NQR_line_MHz": 0.194}, "H5": {"Vzz_1e21_V_per_m2": 3.18, "asymmetry": 0.16, "isotope": "2H", "quadrupole_coupling_size_MHz": 0.22, "highest_NQR_line_MHz": 0.174}, "H6": {"Vzz_1e21_V_per_m2": 3.55, "asymmetry": 0.17, "isotope": "2H", "quadrupole_coupling_size_MHz": 0.245, "highest_NQR_line_MHz": 0.195}, "H7": {"Vzz_1e21_V_per_m2": 3.48, "asymmetry": 0.16, "isotope": "2H", "quadrupole_coupling_size_MHz": 0.24, "highest_NQR_line_MHz": 0.19}, "H8": {"Vzz_1e21_V_per_m2": 2.89, "asymmetry": 0.09, "isotope": "2H", "quadrupole_coupling_size_MHz": 0.2, "highest_NQR_line_MHz": 0.154}, "H9": {"Vzz_1e21_V_per_m2": 2.8, "asymmetry": 0.09, "isotope": "2H", "quadrupole_coupling_size_MHz": 0.194, "highest_NQR_line_MHz": 0.15}, "H10": {"Vzz_1e21_V_per_m2": 2.82, "asymmetry": 0.07, "isotope": "2H", "quadrupole_coupling_size_MHz": 0.195, "highest_NQR_line_MHz": 0.15}, "H11": {"Vzz_1e21_V_per_m2": 2.92, "asymmetry": 0.16, "isotope": "2H", "quadrupole_coupling_size_MHz": 0.202, "highest_NQR_line_MHz": 0.16}, "H12": {"Vzz_1e21_V_per_m2": 3.4, "asymmetry": 0.17, "isotope": "2H", "quadrupole_coupling_size_MHz": 0.235, "highest_NQR_line_MHz": 0.186}, "H13": {"Vzz_1e21_V_per_m2": 2.86, "asymmetry": 0.12, "isotope": "2H", "quadrupole_coupling_size_MHz": 0.198, "highest_NQR_line_MHz": 0.154}, "H14": {"Vzz_1e21_V_per_m2": 3.31, "asymmetry": 0.19, "isotope": "2H", "quadrupole_coupling_size_MHz": 0.229, "highest_NQR_line_MHz": 0.182}, "Cl1": {"Vzz_1e21_V_per_m2": -1.53, "asymmetry": 0.97, "Vzz_axis": "at 73° to the line to its nearest atom, an H", "isotope": "35Cl", "quadrupole_coupling_size_MHz": 3.02, "highest_NQR_line_MHz": 1.73}, "Cl2": {"Vzz_1e21_V_per_m2": 1.79, "asymmetry": 0.87, "Vzz_axis": "towards a neighbouring H", "isotope": "35Cl", "quadrupole_coupling_size_MHz": 3.53, "highest_NQR_line_MHz": 1.97}}}, "ground_state": {"method": "r²SCAN+rVV10", "program": "dft", "energy_above_hull_meV_per_atom": 106, "magnetic_order": "none"}, "notes_on_the_results": {"notes": ["By Löwdin's projections, Cl1's p orbital along the axis of Vzz holds 1.91 electrons, and the two across it 1.87 each on average; Cl2's p orbital along the axis of Vzz holds 1.86 electrons, and the two across it 1.90 each on average. These counts move charge from anions to cations, so they compare only between sites with like neighbours, and to about 0.03 electron. In our tests an imbalance of under 0.2 electron followed the gradient poorly.", "Where the asymmetry is near 1, Vzz's sign and axis say little.", "The remaining notes are on the crystal's structure and ground state.", "Its volume ends 5% smaller than in the measured structure from which it began. The calculation leaves out thermal and zero-point expansion."]}, "run_times": {"this_property": ["r²SCAN+rVV10 single point with electric field gradients (70 atoms, 60 k-points): 22 s on 16 vCPUs (AMD EPYC).", "r²SCAN+rVV10 single point (70 atoms, 60 k-points): 45 s on 16 vCPUs (AMD EPYC).", "Together these used 18 vCPU-minutes."]}}